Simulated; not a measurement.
{"formula": "ScRhP", "space_group": "P-62m", "property": "plasma frequency and Fermi velocity", "method": {"name": "r²SCAN", "program": "The DFT code and BoltzTraP2 26.3.1", "known_error": "In our tests on 28 metals, its plasma frequencies missed the measured ones by 13% in the median and were mostly too high, most of all in the magnets Fe and FeSn, at 1.7 and 2.6 times the measured."}, "notes": ["BoltzTraP2 interpolated the bands from 792 irreducible k-points. The sums over the Fermi surface are at 300 K, without spin–orbit coupling. The plasma frequency is Drude's, unscreened. All electrons are taken to have one mean free path λ, which isn't calculated. Correlations that make electrons heavier are left out."], "caution": "The crystal's structure or ground state is in some doubt; see the notes after the results.", "values": {"plasma_frequency_eV": 2.87, "rms_fermi_velocity_1e5_m_per_s": 2.85, "resistivity_times_mean_free_path_1e-16_ohm_m2": 18.8, "lowest_plasma_frequency_eV": 2.14, "highest_plasma_frequency_eV": 3.96, "resistivity_times_mean_free_path_along_best_axis_1e-16_ohm_m2": 11.9, "resistivity_times_mean_free_path_along_worst_axis_1e-16_ohm_m2": 26.4}, "structure": {"cell": {"a": 6.401, "c": 3.818}, "sites": [["Sc", "3f", 0.419, 0, 0], ["Rh", "3g", 0.7515, 0, 0.5], ["P", "1a", 0, 0, 0], ["P", "2d", "1/3", "2/3", 0.5]], "relaxed_in": "r²SCAN", "starting_structure": "a calculated one from the Alexandria database"}, "ground_state": {"method": "r²SCAN", "program": "dft", "energy_above_hull_meV_per_atom": 7, "magnetic_order": "none"}, "notes_on_the_results": {"notes": ["The plasma frequency is 2.14 eV in the ab plane and 3.96 along c, with a root mean square of 2.87. On their own k-mesh, these sums have 0.59 states per eV and atom at the Fermi level.", "The resistivity times λ is 26.4 × 10⁻¹⁶ Ω m² in the ab plane and 11.9 along c, with a harmonic mean of 18.8.", "The remaining notes are on the crystal's structure and ground state.", "The crystal lies 7 meV per atom above another structure of this formula, one built by analogy with a form of ScCoP, in space group Pnma."]}, "run_times": {"this_property": ["r²SCAN single point with band energies, 2 runs (9 atoms, 360 k-points): 17 s (bands at 70 k-points) and 27 s (bands at 126 k-points) on 4 vCPUs (AMD EPYC).", "r²SCAN single point with band energies, 5 runs (9 atoms, 360 k-points): from 13 s (bands at 351 k-points) to 21 s (bands at 320 k-points) on 16 vCPUs (AMD EPYC), summing to 87 s.", "BoltzTraP2, band interpolation and Boltzmann transport, 4 runs (9 atoms, 5 bands): from 4 s (70 irreducible k-points) to 8 s (792 irreducible k-points) on 4 vCPUs (AMD EPYC), summing to 21 s.", "Together these used 28 vCPU-minutes."]}}